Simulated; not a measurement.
{"material": "amorphous Sb₅₅Te₄₀S₅", "family": "selector and phase-change alloys", "design": {"base": "Sb", "second": "S", "second_percent": 5, "third": "Te", "third_percent": 40, "fourth": null, "fourth_percent": 0}, "nominal_atomic_percent": {"S": 5.0, "Sb": 55.0, "Te": 40.0}, "method": "One cell of this glass, which learned potentials quenched from the melt and DFT then relaxed. One cell's values scatter about the glass's. The melts were cooled under a load, which was chosen to bring six trial glasses near their measured densities. So fast a quench leaves more disorder than a real glass has, and the composition may really crystallise or unmix. VASP then calculated the cells in r²SCAN+rVV10 at one k-point, without spin. A cell counts as relaxed if no force is over 0.15 eV/Å. A learned potential proposes how the ions follow a strain or a field, and directions in which it slides are pinned. That can leave one cell's modulus a fifth too high. The moduli are Voigt's averages, an upper bound. Neighbours are counted within 0.4 Å of the sum of their covalent radii but not across four-membered rings, and their means are over the atoms. The mean bond length averages each kind of bond's median. The formation energy is from the elements' crystals and molecules, whose runs had their own cutoff and k-meshes, with no correction. The electrons' responses are plain r²SCAN's. The spectrum is of independent electrons on a finer mesh, with the empty bands raised by HSE06's shift. Tauc's line is fitted where α is 100,000 to 400,000 per cm. The index is at 1550 nm, from that spectrum alone. The index leaves out the defects' absorption, below the Tauc gap or under 0.25 eV in r²SCAN. A nearly gapless cell's index can be a fifth from the others'.", "check_against_measurements": {"summary": "Against measurements on chalcogenide films and glasses, this method's mean error, and its root-mean-square error in a change, were: density 3% low and 4% (32 cases, and 1 with no value); Young's modulus 14% low and 20% (32 cases); index 7% high and 11% (18 cases); dielectric constant κ 4% high and 24% (8 cases, and 2 with no value); Tauc gap 22% low and 29% (27 cases). Over amorphous materials of all sorts, they were 1% high and 2% for 50 bond lengths, and 1% high and 13% for 53 coordination numbers. Between like materials the Tauc gap did no better than predicting no change. There were too few cases to judge dielectric constant κ. No formation energy or thermal conductivity was compared.", "properties": {"density": {"bar": "met", "least_change_taken_as_resolved": "10%"}, "Young's modulus": {"bar": "missed, with an error in a change of 20%, against a bar of 13% and 44% for predicting no change", "least_change_taken_as_resolved": "22%"}, "refractive index": {"bar": "missed, with an error in a change of 11%, against a bar of 3.5% and 22% for predicting no change", "least_change_taken_as_resolved": "13%"}, "mean bond length": {"bar": "missed, with an error in a change of 2.7% among films, against a bar of 2% and 22% for predicting no change", "least_change_taken_as_resolved": "4%"}, "mean coordination number": {"bar": "missed, with an error in a change of 13% (15% among films), against a bar of 10% and 69% for predicting no change", "least_change_taken_as_resolved": "17%"}}, "failed": {"Tauc gap, between like materials": "an error in a change of 29%, against a bar of 9% and 24% for predicting no change"}}, "atoms_in_the_cell": {"S": 5, "Sb": 56, "Te": 41}, "density_g_per_cm3": 5.879, "youngs_modulus_gpa": 25.578, "mean_coordination": 2.765, "mean_bond_length_angstrom": 2.879, "formation_energy_ev_per_atom": 0.018, "bulk_modulus_gpa": 19.261, "shear_modulus_gpa": 10.002, "failures": [], "structure_from_the_learned_potential": {"cubic_cell_side_angstrom": 14.84, "positions_angstrom": {"S": [[12.376, 11.843, 2.286], [1.24, 10.895, 9.545], [4.6, 11.116, 8.191], [10.892, 11.055, 12.091], [4.235, 13.416, 2.53]], "Sb": [[7.541, 2.964, 9.548], [13.884, 6.377, 14.622], [9.731, 8.463, 12.224], [12.79, 1.084, 2.098], [3.717, 0.877, 3.452], [12.361, 13.899, 5.649], [12.985, 9.816, 3.776], [4.39, 5.821, 6.924], [13.83, 1.982, 14.121], [1.98, 5.308, 0.152], [9.0, 12.462, 12.894], [0.586, 6.321, 5.202], [3.384, 9.626, 9.762], [5.339, 7.085, 14.543], [7.208, 12.687, 5.6], [12.191, 0.364, 12.331], [11.492, 6.055, 3.496], [6.483, 9.846, 2.672], [5.932, 4.021, 13.52], [8.391, 5.89, 7.717], [6.784, 9.405, 6.827], [2.581, 3.843, 12.631], [14.673, 11.135, 13.512], [14.565, 4.015, 12.019], [12.812, 9.708, 8.729], [14.336, 13.544, 7.666], [9.31, 1.558, 5.144], [7.008, 0.284, 8.597], [1.369, 0.44, 13.728], [7.13, 11.31, 10.99], [14.58, 9.048, 10.929], [4.778, 13.334, 10.258], [6.966, 0.305, 4.134], [0.077, 3.867, 7.668], [7.063, 6.064, 3.552], [2.058, 8.178, 3.286], [10.819, 4.331, 7.245], [3.074, 12.71, 6.795], [0.788, 6.502, 9.776], [11.219, 4.263, 11.465], [5.813, 2.72, 1.227], [0.047, 2.44, 3.579], [5.609, 11.59, 13.908], [10.203, 8.438, 9.328], [4.798, 11.681, 4.244], [11.942, 11.019, 14.512], [2.476, 2.341, 7.048], [3.266, 6.28, 11.23], [9.327, 11.792, 3.846], [8.585, 4.902, 14.442], [0.719, 10.973, 6.974], [4.705, 14.255, 14.637], [7.504, 1.719, 12.266], [14.028, 13.52, 3.171], [12.364, 12.483, 9.511], [10.358, 2.391, 9.365]], "Te": [[5.244, 0.789, 6.369], [3.002, 4.023, 4.76], [6.818, 4.301, 5.955], [11.525, 5.006, 0.614], [1.486, 0.03, 5.001], [1.298, 10.844, 3.831], [4.631, 0.752, 11.971], [4.494, 5.568, 2.022], [12.864, 7.444, 5.832], [4.267, 9.72, 0.881], [14.604, 8.743, 1.316], [9.015, 7.876, 5.756], [9.134, 14.352, 10.847], [3.267, 11.618, 12.116], [8.295, 3.672, 2.398], [5.931, 7.532, 8.821], [8.774, 5.733, 11.56], [2.092, 7.784, 7.597], [8.755, 10.916, 8.694], [12.565, 7.518, 12.371], [12.15, 5.901, 9.144], [7.303, 0.311, 0.335], [14.327, 13.22, 11.543], [10.731, 8.597, 2.486], [9.591, 14.604, 7.293], [2.254, 2.055, 1.121], [11.352, 11.239, 5.94], [14.416, 2.148, 9.913], [2.158, 7.782, 13.478], [7.938, 7.523, 0.779], [2.437, 14.406, 9.026], [1.011, 12.986, 0.529], [11.339, 13.807, 14.636], [6.71, 8.751, 12.017], [14.199, 5.195, 2.824], [13.153, 2.457, 5.889], [4.713, 8.134, 4.921], [10.082, 2.326, 13.576], [7.995, 11.629, 1.081], [10.073, 14.533, 3.132], [3.897, 3.875, 9.097]]}}, "structure_relaxed_by_dft": {"cubic_cell_side_angstrom": 15.108, "positions_angstrom": {"S": [[12.471, 12.002, 2.38], [1.22, 11.261, 9.549], [4.61, 11.518, 8.345], [10.975, 11.201, 12.388], [4.226, 13.612, 2.398]], "Sb": [[7.689, 2.893, 9.772], [13.96, 6.825, 15.09], [10.152, 8.494, 12.444], [13.113, 0.981, 2.18], [3.764, 0.753, 3.368], [12.481, 13.989, 5.774], [13.175, 9.991, 3.823], [4.517, 6.084, 7.129], [14.131, 1.888, 14.479], [1.652, 5.904, 15.057], [9.049, 12.695, 12.918], [0.972, 6.311, 5.125], [3.332, 9.937, 9.755], [5.547, 7.307, 14.877], [7.255, 12.944, 5.636], [12.371, 0.283, 12.659], [12.01, 6.085, 4.04], [6.579, 10.193, 2.682], [6.32, 4.098, 13.755], [8.514, 5.806, 7.851], [7.118, 9.611, 7.158], [2.336, 4.156, 12.838], [14.697, 11.259, 14.006], [14.618, 3.954, 12.27], [13.059, 9.827, 8.95], [14.382, 13.827, 7.893], [9.365, 1.545, 5.224], [7.255, 0.169, 8.837], [1.416, 0.232, 14.094], [7.153, 11.495, 11.068], [14.922, 9.242, 11.126], [4.663, 13.697, 10.554], [6.861, 0.394, 4.428], [15.047, 3.886, 7.829], [7.036, 6.145, 3.59], [2.689, 7.979, 3.252], [10.995, 4.432, 7.377], [3.122, 13.089, 6.953], [0.816, 6.829, 9.768], [11.284, 4.325, 11.607], [6.072, 2.703, 1.191], [0.081, 2.354, 3.736], [5.63, 11.864, 14.018], [10.534, 8.495, 9.523], [4.834, 12.009, 4.228], [11.893, 11.273, 14.896], [2.478, 2.539, 7.261], [3.211, 6.446, 11.33], [9.354, 12.155, 3.799], [8.913, 5.018, 14.704], [0.688, 11.423, 7.115], [4.818, 14.575, 14.785], [7.631, 1.742, 12.5], [14.224, 13.617, 3.331], [12.446, 12.56, 9.667], [10.525, 2.473, 9.508]], "Te": [[5.329, 0.877, 6.744], [3.094, 4.118, 4.924], [6.766, 4.373, 6.081], [12.307, 4.599, 0.321], [1.567, 15.101, 4.994], [1.668, 10.685, 3.555], [4.566, 0.904, 12.205], [4.626, 5.615, 1.991], [13.371, 7.538, 6.0], [4.408, 9.899, 0.831], [0.074, 9.41, 1.552], [9.139, 7.903, 6.005], [9.632, 14.656, 11.035], [3.107, 12.026, 12.348], [8.472, 3.712, 2.37], [6.033, 7.823, 9.057], [8.894, 5.866, 11.765], [2.166, 8.15, 7.654], [8.96, 11.087, 8.91], [13.146, 7.328, 12.397], [12.312, 6.017, 9.351], [7.408, 0.247, 0.428], [14.275, 13.293, 11.798], [11.256, 8.364, 2.501], [9.731, 14.809, 7.325], [2.246, 1.932, 1.125], [11.309, 11.364, 5.936], [14.584, 2.145, 10.06], [2.31, 8.19, 13.532], [8.048, 7.717, 0.981], [2.438, 14.786, 9.227], [0.87, 13.103, 0.628], [11.37, 14.044, 14.941], [7.264, 9.001, 12.328], [14.541, 5.261, 2.894], [13.487, 2.289, 6.007], [4.965, 8.259, 4.946], [10.163, 2.451, 13.799], [7.965, 11.892, 0.912], [10.228, 14.851, 3.198], [3.887, 4.089, 9.27]]}}, "run_times": ["melt and quench on a learned NEP in LAMMPS, and an anneal on PET-MAD-S 1.6, 6 runs (98 to 102 atoms): 864 to 1,471 s each on 4 vCPUs (AMD EPYC).", "r²SCAN+rVV10 relaxation in VASP, 6 runs (98 to 102 atoms): 886 to 1,408 s each on 16 vCPUs (AMD EPYC, Intel Xeon).", "r²SCAN response to a field in VASP (98 atoms): 4,357 s on 16 vCPUs (AMD EPYC).", "r²SCAN+rVV10 force constants in VASP (98 atoms): 787 s on 16 vCPUs (AMD EPYC).", "r²SCAN+rVV10 elastic constants in VASP, 6 runs (98 to 102 atoms): 1,351 to 2,185 s each on 16 vCPUs (AMD EPYC).", "HSE06 levels in VASP, 4 runs (98 to 102 atoms): 201 to 314 s each on 16 vCPUs (AMD EPYC).", "r²SCAN optical spectrum in VASP, 4 runs (98 to 102 atoms): 816 to 1,234 s each on 16 vCPUs (AMD EPYC).", "r²SCAN response to a field in VASP, with no result, 3 runs: 115 to 261 s each on 16 vCPUs (AMD EPYC)."]}